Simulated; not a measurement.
{"formula": "LaY2Co2", "space_group": "C2/c", "property": "orbital make-up of the electronic states", "method": {"name": "r²SCAN, with Löwdin's projections of the states", "program": "our DFT code", "known_error": "In our tests on 61 crystals, our DFT code and VASP agreed within 0.05 eV on a centre and 1 point on a share nine times in ten, but another choice of orbitals often changes a share by 10 to 60% of itself, and typically moves a centre by 0.1 eV, or by 0.3 for an early metal's d and 0.7 for a metal's p."}, "notes": ["Our DFT code projects the states on free atoms' orbitals, made orthogonal by Löwdin's method, and our own script averages over energy, so counts and shares are approximate.", "A shell's centre is the mean energy of the middle 80% of its filled states, over all its element's atoms, and its marks are the means around their 10% and 90% points. Its count includes its share of the bonds, so a formally empty shell has one too.", "Energies are from the Fermi level, and states are counted down to −12 eV, or −17 for La 5d and Y 4d. A shell may have gaps between its marks, so its centre is a mean and needn't be a level. Weight in a distant band can pull a mark far out, and the centre too.", "Densities of states are of both spins, and are converged to about 5%, except beside narrow peaks and in dips. Those at the Fermi level are averaged over about 0.1 eV, so beside a steep edge they take in its tail.", "The rest of the states lies in shells that aren't named, such as most elements' outer s, or in no orbital, as between the atoms. Most metals' empty p shells aren't projected on, so their neighbours' counts and shares take in part of that weight.", "The d shells of La and Y are wide enough to take in part of the neighbours' states, so their weight in the filled states and at the Fermi level can be too high.", "The f shell of La is empty in the free atom, so its count is mixed in from other states, and its weight in the filled states and at the Fermi level depends much on the projection.", "The remaining notes are on the crystal's structure and ground state.", "r²SCAN puts the magnetic metals Cr, Fe and Co too low in energy beside many of their compounds, so one that has been made can seem unstable, most of all where that element is among its competing phases.", "r²SCAN can give a metal moments that are too large, or that the real one lacks, and can choose the wrong order."], "structure": {"cell": {"a": 11.236, "b": 5.883, "c": 7.33, "beta": 100.43}, "sites": [["La", "4e", 0, 0.0864, 0.25], ["Y", "8f", 0.1625, 0.3889, 0.6529], ["Co", "8f", 0.1706, 0.1461, 0.0184]], "relaxed_in": "r²SCAN", "starting_structure": "a calculated one from the Alexandria database"}, "values": {"filled_shells": {"La 5d": {"electrons_per_atom": 2.7, "centre_eV": -1.61, "lower_mark_eV": -3.2, "upper_mark_eV": -0.4}, "La 4f": {"electrons_per_atom": 0.2, "centre_eV": -1.14, "lower_mark_eV": -2.4, "upper_mark_eV": -0.2}, "Y 4d": {"electrons_per_atom": 2.0, "centre_eV": -1.69, "lower_mark_eV": -3.3, "upper_mark_eV": -0.4}, "Co 3d": {"electrons_per_atom": 7.9, "centre_eV": -1.9, "lower_mark_eV": -3.1, "upper_mark_eV": -0.7}}, "states_at_the_fermi_level_per_eV_per_atom": 0.91, "mean_states_per_eV_per_atom_in_ranges_from_the_fermi_level": {"−1.5 to 0 eV": 1.2, "−0.3 to 0 eV": 0.79, "0 to 0.3 eV": 0.98, "0 to 1.5 eV": 1.12}, "shares_at_the_fermi_level_percent": {"Co 3d": 34, "Y 4d": 32, "La 5d": 18, "La 4f": 2, "the rest": 14}, "states_at_the_fermi_level_per_eV_per_atom_of_its_element": {"La 5d": 0.84, "La 4f": 0.094, "Y 4d": 0.72, "Co 3d": 0.76}}, "ground_state": {"method": "r²SCAN", "program": "our DFT code", "energy_above_hull_meV_per_atom": 113, "magnetic_order": "antiferromagnetic"}, "notes_on_the_results": {"notes": ["Within 1.5 eV of the Fermi level the density of states, per eV and atom and averaged over about 0.1 eV, is highest (1.72) at −1.35 eV. It stays above half of that from −2.83 to −0.33 eV, which reaches beyond those 1.5 eV. Within 1.5 eV of the Fermi level it is lowest (0.76) at −0.20 eV."]}, "run_times": {"this_property": ["Our DFT code, r²SCAN single point with density of states (10 atoms, 245 k-points, 1,521-point k-mesh for the density of states, spin-polarised): 7.8 min on 16 vCPUs (AMD EPYC)."]}}